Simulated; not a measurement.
{"formula": "RbInGa2Cl8", "space_group": "P-3", "property": "Bader charges", "method": {"name": "r²SCAN+rVV10, with Bader's analysis of the density", "program": "our DFT code", "known_error": "In our tests on over 100 crystals, our DFT code's and VASP's mean charges of an element differed by 0.01 e in the median, and by about 0.3 e at most, in perchlorates, where our DFT code's match a calculation with all the electrons."}, "notes": ["A Bader charge is not an oxidation state: in a salt it's usually smaller, and in an alloy it also counts how the atoms share the space.", "Our own script averages the atoms' charges, and gives any maximum of the density on a bond between two like atoms of a non-metal or metalloid to those atoms.", "The remaining notes are on the crystal's structure and ground state.", "The gap of a halide in r²SCAN+rVV10 is typically 25 to 35% too narrow, by our tests."], "values": {"mean_charges_e": {"Rb": 0.9, "In": 0.84, "Ga": 1.64, "Cl": -0.63}, "mean_basin_volumes_Å3": {"Rb": 29.8, "In": 32.7, "Ga": 10.9, "Cl": 32.8}}, "structure": {"cell": {"a": 6.365, "c": 10.41}, "sites": [["Rb", "1a", 0, 0, 0], ["In", "1b", 0, 0, 0.5], ["Ga", "2d", "1/3", "2/3", 0.2147], ["Cl", "2d", "1/3", "2/3", 0.0054], ["Cl", "6g", 0.005, 0.3441, 0.2811]], "relaxed_in": "r²SCAN+rVV10", "starting_structure": "a calculated one from the Alexandria database"}, "ground_state": {"method": "r²SCAN+rVV10", "program": "our DFT code", "energy_above_hull_meV_per_atom": 26, "magnetic_order": "none"}, "notes_on_the_results": {"notes": ["The basins leave out 5% of the cell, where the density is under 0.001 electrons per bohr³."]}, "run_times": {"this_property": ["Our DFT code, r²SCAN+rVV10 single point with Bader charges (12 atoms, 150 k-points): 22 s on 16 vCPUs (Intel Xeon)."]}}